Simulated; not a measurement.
{"formula": "CoPd2Pt", "space_group": "P4mm", "property": "surface energy and work function", "of": {"face": "(1 0 0)", "termination": "half a plane of CoPd, with PdPt at 1.36 Å beneath it as cut"}, "method": {"name": "r²SCAN on a slab", "program": "dft", "known_error": "In our r²SCAN tests on four faces of Fe and Ni, work functions were 0.25 to 1.0 eV too low, and Fe's mean surface energy matched measurement; other magnets' are untested."}, "notes": ["The slab was started in the crystal's magnetic order, and no other was tried at the face.", "The surface stress is rough: in our test on one face of a metal, it went from 0.8 to 1.9 N/m with the mesh and the thickness.", "The moments are sizes, for each element's outermost atoms, however deep those lie. Each is within a sphere whose radius is about 0.4 of its atom's shortest bond, so a change in that bond at the face changes the value by that alone.", "The cut leaves half of one plane on each side, and a face that ends in a whole plane can have very different values.", "The cut breaks 19.2 Pd–Pd (2.71 to 2.81 Å), 9.6 Co–Pd (2.62 Å), 9.6 Co–Pt (2.61 Å), 9.6 Pd–Pt (2.82 Å), 4.8 Co–Co (2.71 Å) and 4.8 Pt–Pt (2.71 Å) bonds per nm², for the two new faces together.", "The slab is bare and stoichiometric. A learned potential (PET-OMat) chose its cut and starting positions, from which r²SCAN relaxed it. A reconstruction may have been missed, and no other thickness was tried.", "The values leave out spin–orbit coupling.", "The remaining notes are on the crystal's structure and ground state.", "r²SCAN puts the magnetic metals Cr, Fe and Co too low in energy beside many of their compounds, so one that has been made can seem unstable, most of all where that element is among its competing phases.", "r²SCAN can give a metal moments that are too large, or that the real one lacks, and can choose the wrong order."], "structure": {"cell": {"a": 2.713, "c": 7.678}, "sites": [["Co", "1a", 0, 0, 0], ["Pd", "1a", 0, 0, 0.4997], ["Pd", "1b", 0.5, 0.5, 0.2325], ["Pt", "1b", 0.5, 0.5, 0.7695]], "relaxed_in": "r²SCAN", "starting_structure": "a calculated one from the Alexandria database", "slab": {"atoms": 32, "thickness_A": 10.9, "surface_cell": {"a": 2.71, "b": 15.36, "gamma": 90.0}}}, "values": {"surface_energy_J_per_m2": 1.9, "work_function_eV": 4.66, "tensile_surface_stress_averaged_over_directions_N_per_m": 1.5, "outer_atoms_move_out_from_slab_middle_A": {"Co": -0.31, "Pd": -0.13}, "moment_within_spheres_of_topmost_atoms_μB": {"Co": 2.25, "Pd": 0.25, "Pt": 0.36}, "their_moment_within_spheres_in_the_crystal_μB": {"Co": 2.27, "Pd": 0.2, "Pt": 0.36}}, "ground_state": {"method": "r²SCAN", "program": "dft", "energy_above_hull_meV_per_atom": 5, "magnetic_order": "ferromagnetic"}, "notes_on_the_results": {"notes": ["Another cut of this face gives 1.91 J/m², as the mean of its two sides.", "Another cut of this face gives 1.88 J/m²."]}, "run_times": {"this_property": ["The learned potential PET-OMat, first guess at the structure, which DFT may not use (4 atoms): 8 s on 4 vCPUs (Intel Xeon).", "The learned potential PET-OMat, screening and relaxations of candidate slabs, 3 runs (at most 96 atoms): from 26 s (1 face) to 2.1 min (14 faces) on 16 vCPUs (AMD EPYC), summing to 3.1 min.", "r²SCAN relaxation in a fixed cell, 6 runs (spin-polarised, cell with vacuum): from 26 s (8 atoms, 196 k-points, 4 steps) to 2.6 min (32 atoms, 42 k-points, 6 steps) on 16 vCPUs, summing to 9.8 min.", "r²SCAN single point, 4 runs (spin-polarised): from 79 s (4 atoms, 3,600 k-points) to 4.0 min (4 atoms, 3,640 k-points) on 4 vCPUs (Intel Xeon), summing to 12 min.", "r²SCAN single point, 6 runs (spin-polarised): from 54 s (16 atoms, 140 k-points, cell with vacuum) to 4.0 min (32 atoms, 80 k-points, cell with vacuum) on 16 vCPUs, summing to 12 min.", "Together these used 7.4 vCPU-hours.", "These runs were for 6 cuts of its faces together."]}}